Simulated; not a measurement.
{"formula": "Nd2Zr2O7", "space_group": "Fd-3m", "property": "vacancy", "of": {"defect": "Zr vacancy", "charge": 0}, "method": {"name": "r²SCAN supercell, relaxed in a fixed cell", "program": "our DFT code", "known_error": "In 25 pure metals the vacancy's energy was 0.3 eV from the measured one on average and up to 1.1 eV off, and five vacancies other than O's in compounds with a gap were 0.2 to 1.1 eV too low; no alloy or metallic compound was checked, and of magnetic compounds only two oxides, whose O vacancies were 0.3 and 0.9 eV too high."}, "notes": ["Those differ slightly, which adds to the error of any difference between the runs, and can by itself fail a check.", "Only the neutral defect was calculated, though in a crystal with a gap a charged one may cost less.", "The remaining notes are on the crystal's structure and ground state.", "Nd is calculated as trivalent, with its 4f electrons held in the core, so their moment and levels are left out. Its PAW file is pslibrary's, regenerated with an added f projector that was set by agreement with VASP.", "The gap in r²SCAN is usually too narrow, but the 4f levels that are left out, above all Pr's and Tb's, can really lie inside a wide gap, and make the real one narrower still."], "caution": "The crystal's structure or ground state is in some doubt; see the notes after the results.", "values": {"formation_energy_with_its_atom_put_in_its_element_eV": null, "element_as": null, "change_of_net_moment_without_4f_moments_muB": null}, "structure": {"origin_choice": 2, "cell": {"a": 10.709}, "sites": [["Nd", "16c", 0, 0, 0], ["Zr", "16d", 0.5, 0.5, 0.5], ["O", "8a", 0.125, 0.125, 0.125], ["O", "48f", 0.4157, 0.125, 0.125]], "relaxed_in": "r²SCAN", "starting_structure": "a measured one from the Crystallography Open Database"}, "ground_state": {"method": "r²SCAN", "program": "our DFT code", "energy_above_hull_meV_per_atom": 0, "magnetic_order_without_4f_moments": "none"}, "notes_on_the_results": {"notes": ["Its energy isn't settled. One Nd lies 9.3 Å away, about as far as the supercell reaches, yet its bond to one O, which is 6.7 Å from the defect, goes from 2.59 to 2.92 Å. So the distortion may be that of the defect and its copies together, and a lone one's may differ. In a supercell of 88 atoms that repeats every 10.7 Å, the calculation gave 15.53 eV for the vacancy, against ω-Zr (space group P6/mmm, lower in r²SCAN than its usual form). A lone vacancy's energy in this crystal may be very different, so nothing here counts as a value. A learned potential (PET-OMat) gave DFT its first guess. Five further starting structures for DFT had a new bond or two between the vacancy's anions, or one anion moved into the empty site. One of the second kind gave the lowest form.", "The remaining notes are on the crystal's structure and ground state.", "Learned potentials relaxed some other structures of this formula and put them higher, and DFT didn't calculate them, so one may still be lower."]}, "run_times": {"this_property": ["The learned potential PET-OMat, relaxations of a supercell with a vacancy (87 atoms, 1 defect position): 2.6 min on 16 vCPUs (AMD EPYC).", "Our DFT code, r²SCAN relaxation in a fixed cell, 12 runs (4 k-points): from 18 s (87 atoms, 7 steps) to 2.1 min (87 atoms, spin-polarised, 17 steps) on 16 vCPUs (AMD EPYC), summing to 9.4 min.", "Our DFT code, r²SCAN single point, 24 runs (87 atoms): from 16 s (4 k-points, spin-polarised) to 2.0 min (3×3×3 k-mesh, spin-polarised) on 16 vCPUs (AMD EPYC), summing to 16 min.", "Our DFT code, r²SCAN single point, 2 runs (22 atoms): 4 s (16 k-points) and 8 s (108 k-points) on 4 vCPUs.", "Our DFT code, r²SCAN single point (87 atoms, 4 k-points, spin-polarised): 10 min on 16 vCPUs (AMD EPYC).", "Together these used 10 vCPU-hours.", "Its runs, timed or not, include those on the perfect crystal, but not any shared ones behind its element's energy."]}}